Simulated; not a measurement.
{"material": "amorphous SiO₂/largely crystalline HfO₂ with an oxide layer of 75% Tb and 25% Ti", "family": "dipole layers between amorphous silica and largely crystalline hafnia", "design": {"dopant": "Ti", "codopant": "Tb", "share": 75}, "added_cations_1e14_per_cm2": {"Tb": 5.44, "Ti": 1.81}, "method": "Learned potentials made this structure. NEP89 quenched the two films, and PET-MAD relaxed them, and then, with every mass set to 25 u, melted the middle of the stack at 5000 K, held it at 3200 K for 4.5 ps, cooled it to 1400 K in 9 ps and then to 100 K, and relaxed it. r²SCAN in our DFT code at 500 eV (PAW, Γ point, dipole correction) then relaxed it for up to 12 steps, towards 0.12 eV/Å. Atoms tagged 0 stayed where the potentials put them, and those tagged 2 moved as one body. The undoped stacks' and crystalline oxides' values were calculated beforehand in our DFT code, with the same PAW files. A threshold shift is the vacuum step of a blank, which is the same stack with a layer of HfO₂, less this stack's. The learned potential is poor for open 4f shells, so it melted Y in place of Tb, and only the DFT relaxation tells the two apart. There Tb is trivalent, with its 4f electrons held in the core, so their levels are left out of the gap.", "check_against_measurements": "This method missed its check: for six elements, differences between mean shifts were 0.32 V off, where 0.25 was allowed and predicting no change gives 0.44. That supports a large change's direction, and not its size. The other quantities are unchecked. No measured shift was compared for Tb. Measured with Ti alone, in other stacks: about +0.25 V for 1 nm of its oxide (Maeng et al., Applied Physics Letters 96, 082905, 2010).", "limits": "There is no silicon channel, gate metal or fixed charge, and the layer was put at the interface by hand. The potentials have no explicit long-range electrostatics. PET-MAD's energies favour large dipoles more than r²SCAN's do, so it probably exaggerates differences between layers. The slab's free faces can set its gap. The melt's height is fixed by an assumed volume for each oxide, which the added thickness mostly repeats.", "note": "This is one small glass. Its step scatters from glass to glass by 0.6 to 1.2 V, depending on the layer, so only the mean of many is a prediction. A state's shares are as our DFT code divides it among the atoms, and another division would give other shares.", "caution": "Some of these results are doubtful; see the notes after them.", "zero_of_the_shifts": "The blank only adds HfO₂ to HfO₂, which should shift nothing, yet its vacuum step lies 0.26 ± 0.05 V from that of the stack with no layer, for an unknown cause. So the zero of these shifts is unsure by about that much, and those from the blank were mostly more negative than the measured ones. This layer's mean shift is negative from the blank and positive from the stack with no layer, so the calculation doesn't show which way it moves a threshold.", "threshold_shift_of_all_cells_V": {"mean": -0.257, "standard_error": 0.068, "cells": 128, "mean_from_the_stack_with_no_layer": 0.008}, "r2SCAN": {"vacuum_step_hafnia_less_silica_eV": 0.728, "slab_gap_eV": 2.999, "highest_filled_state_shares": {"O": 0.95, "Si": 0.0, "Hf": 0.04, "Tb": 0.0, "Ti": 0.0}, "lowest_empty_state_shares": {"O": 0.6, "Si": 0.39, "Hf": 0.0, "Tb": 0.01, "Ti": 0.0}, "threshold_shift_V": -2.253, "largest_force_left_eV_per_angstrom": 0.104, "dopants": {"Tb": {"effective_coordination_number": 5.32, "oxygen_bond_angstrom": 2.26, "share_of_its_oxygens_on_Si": 0.48, "share_of_its_oxygens_on_Hf": 0.62}, "Ti": {"effective_coordination_number": 4.23, "oxygen_bond_angstrom": 1.846, "share_of_its_oxygens_on_Si": 0.38, "share_of_its_oxygens_on_Hf": 0.5}}, "Si_O_Si_bridges": 40, "oxygens_on_one_Si": 15, "O_O_bonds": 0}, "structure_from_the_learned_potentials": {"cell_angstrom": [10.5, 10.5, 29.0], "elements": "O Si Si O O O Si O O O O Si O Si Si O Si Si O O O Si Si O O O O O O O O O Si O O O Si Si O O O Si O O O O Si O Si O Si O O O O Si O O Si Si O O Si Si O O Si O Si O O O Hf O O Hf O O Hf O O O Hf Hf Hf O O Hf O O Hf O O Hf O O O Hf O O O O O O Hf Hf O O O O O O O O O O O Hf Hf O O O O O O Hf Hf O O Hf O O Hf Hf Hf O O O O Hf O Hf Hf Hf O O O Tb O O O O O O O Ti Tb Tb Tb O Tb O O Tb Ti", "tags": "110111100111101011111011101101111001010000000011000001100111110010010000122122112221122122111222111111122111211212221221112122122211222221111221111111111111111111111", "positions_angstrom": [[1.316, 0.412, 8.931], [1.873, 8.145, 9.309], [0.545, 3.571, 8.733], [4.062, 1.962, 13.031], [10.09, 4.226, 9.915], [9.898, 4.5, 15.02], [9.04, 9.801, 16.648], [4.433, 6.752, 5.146], [5.133, 9.379, 5.642], [9.743, 0.366, 10.545], [4.842, 5.464, 9.386], [8.71, 5.022, 10.414], [9.369, 7.738, 14.049], [8.955, 9.348, 6.783], [6.516, 9.093, 12.664], [5.259, 4.156, 5.202], [3.872, 8.649, 11.618], [9.376, 9.249, 13.681], [3.306, 7.474, 12.54], [3.748, 1.193, 9.659], [7.308, 4.27, 9.764], [8.358, 6.497, 8.036], [4.403, 0.44, 13.396], [7.386, 2.578, 13.542], [6.422, 1.311, 10.058], [4.256, 7.725, 7.584], [8.809, 6.458, 9.583], [8.567, 5.184, 11.983], [6.817, 6.023, 7.96], [0.188, 9.821, 12.882], [3.572, 10.059, 12.315], [9.212, 10.282, 15.018], [5.219, 0.932, 9.192], [9.848, 2.943, 7.759], [9.446, 10.3, 7.997], [6.008, 0.174, 12.878], [4.066, 5.213, 5.58], [2.141, 1.361, 9.932], [5.896, 3.523, 7.612], [5.955, 1.586, 5.687], [10.474, 4.151, 5.469], [6.244, 3.152, 6.066], [1.408, 8.662, 7.82], [2.59, 8.597, 5.579], [10.284, 9.016, 5.857], [8.441, 7.936, 7.356], [6.665, 2.884, 14.969], [0.451, 8.667, 9.976], [6.064, 0.06, 6.3], [7.864, 3.404, 5.88], [1.165, 8.214, 6.287], [2.559, 4.74, 5.132], [1.379, 4.453, 7.636], [9.772, 1.742, 12.627], [6.423, 8.094, 13.871], [1.242, 4.994, 6.084], [0.971, 6.608, 6.115], [2.432, 6.62, 9.107], [0.173, 0.623, 11.926], [10.445, 10.092, 9.271], [4.22, 6.985, 15.668], [5.156, 2.456, 15.274], [9.262, 3.897, 6.544], [3.867, 6.323, 8.373], [3.123, 8.791, 10.147], [5.434, 0.229, 7.8], [4.122, 8.143, 5.985], [4.346, 10.281, 14.838], [6.134, 4.733, 8.674], [9.126, 5.378, 7.186], [7.634, 10.082, 6.143], [3.843, 5.244, 7.179], [5.36, 5.314, 16.383], [5.511, 7.674, 22.051], [5.51, 10.398, 21.857], [9.002, 10.219, 19.827], [9.01, 7.674, 22.049], [7.262, 5.188, 23.812], [1.319, 4.261, 15.904], [7.258, 3.799, 19.944], [9.013, 10.397, 21.858], [0.26, 2.747, 23.862], [9.01, 3.895, 23.439], [0.331, 2.358, 18.435], [9.04, 4.896, 19.707], [3.759, 5.188, 23.812], [9.008, 2.423, 22.049], [3.677, 7.616, 18.713], [3.76, 7.996, 23.864], [7.26, 2.746, 23.868], [0.404, 7.581, 18.468], [0.181, 1.06, 20.15], [10.128, 8.69, 16.981], [9.012, 9.144, 23.441], [0.261, 7.996, 23.864], [0.261, 10.439, 23.815], [4.113, 4.945, 13.632], [2.002, 4.914, 19.722], [3.502, 4.175, 16.12], [5.708, 3.827, 17.793], [7.164, 6.323, 20.106], [5.3, 8.714, 18.07], [6.84, 6.736, 16.364], [0.259, 5.189, 23.812], [2.011, 3.894, 23.439], [7.176, 7.416, 18.283], [3.698, 6.3, 20.26], [0.13, 9.019, 19.832], [7.26, 10.437, 23.814], [3.797, 1.003, 20.199], [6.713, 4.53, 15.047], [9.012, 5.148, 21.855], [3.77, 3.8, 19.691], [2.011, 10.397, 21.857], [5.511, 5.148, 21.856], [5.511, 2.423, 22.052], [7.318, 0.991, 20.166], [5.511, 3.895, 23.439], [7.26, 6.559, 22.339], [7.696, 2.211, 16.012], [0.321, 3.77, 20.03], [0.314, 6.302, 20.186], [2.011, 2.422, 22.05], [1.724, 3.793, 17.948], [3.76, 2.747, 23.865], [3.76, 1.308, 22.34], [5.545, 4.824, 19.771], [7.261, 7.996, 23.866], [2.01, 5.148, 21.856], [2.011, 9.144, 23.44], [2.011, 1.119, 18.257], [2.118, 8.823, 18.252], [0.26, 6.558, 22.338], [5.511, 9.144, 23.441], [0.259, 1.308, 22.339], [2.01, 7.674, 22.048], [3.76, 10.438, 23.816], [5.473, 0.992, 18.131], [7.423, 9.01, 19.564], [2.087, 10.276, 19.72], [3.806, 9.029, 20.11], [7.26, 1.308, 22.341], [3.76, 6.559, 22.338], [5.49, 10.237, 19.662], [5.543, 8.606, 11.409], [7.566, 9.2, 16.819], [9.138, 3.503, 18.208], [9.566, 2.342, 14.797], [2.03, 6.319, 18.188], [9.047, 6.49, 18.304], [1.724, 6.014, 14.825], [0.41, 2.396, 16.384], [1.642, 1.068, 11.432], [1.899, 3.123, 14.365], [5.292, 6.23, 18.272], [3.689, 3.301, 14.288], [3.793, 2.433, 17.956], [5.613, 8.813, 15.813], [7.687, 1.399, 11.857], [1.745, 2.844, 9.508], [8.431, 5.819, 14.136], [8.126, 9.583, 12.518], [9.174, 0.52, 17.824], [7.296, 2.296, 18.241], [3.252, 6.48, 14.142]]}, "structure_after_r2SCAN": {"cell_angstrom": [10.5, 10.5, 29.0], "elements": "O Si Si O O O Si O O O O Si O Si Si O Si Si O O O Si Si O O O O O O O O O Si O O O Si Si O O O Si O O O O Si O Si O Si O O O O Si O O Si Si O O Si Si O O Si O Si O O O Hf O O Hf O O Hf O O O Hf Hf Hf O O Hf O O Hf O O Hf O O O Hf O O O O O O Hf Hf O O O O O O O O O O O Hf Hf O O O O O O Hf Hf O O Hf O O Hf Hf Hf O O O O Hf O Hf Hf Hf O O O Tb O O O O O O O Ti Tb Tb Tb O Tb O O Tb Ti", "tags": "110111100111101011111011101101111001010000000011000001100111110010010000122122112221122122111222111111122111211212221221112122122211222221111221111111111111111111111", "positions_angstrom": [[1.333, 0.453, 8.888], [1.895, 8.17, 9.298], [0.545, 3.571, 8.733], [3.968, 2.064, 12.842], [10.084, 4.234, 9.901], [9.827, 4.724, 14.959], [8.951, 10.003, 16.515], [4.433, 6.752, 5.146], [5.133, 9.379, 5.642], [9.771, 0.45, 10.496], [4.842, 5.466, 9.375], [8.716, 5.049, 10.419], [9.308, 7.917, 13.985], [8.955, 9.348, 6.783], [6.529, 9.249, 12.526], [5.259, 4.156, 5.202], [3.938, 8.743, 11.455], [9.337, 9.423, 13.612], [3.357, 7.541, 12.31], [3.753, 1.253, 9.608], [7.319, 4.281, 9.755], [8.358, 6.497, 8.036], [4.365, 0.564, 13.241], [7.302, 2.751, 13.405], [6.447, 1.403, 9.959], [4.256, 7.725, 7.584], [8.822, 6.474, 9.572], [8.557, 5.234, 11.975], [6.817, 6.023, 7.96], [0.182, 9.957, 12.85], [3.604, 10.143, 12.139], [9.121, 10.494, 14.894], [5.221, 0.959, 9.176], [9.848, 2.943, 7.759], [9.446, 10.3, 7.997], [5.989, 0.314, 12.763], [4.066, 5.213, 5.58], [2.157, 1.395, 9.904], [5.896, 3.523, 7.612], [5.955, 1.586, 5.687], [10.474, 4.151, 5.469], [6.244, 3.152, 6.066], [1.408, 8.662, 7.82], [2.59, 8.597, 5.579], [10.284, 9.016, 5.857], [8.441, 7.936, 7.356], [6.55, 3.032, 14.819], [0.49, 8.714, 9.979], [6.064, 0.06, 6.3], [7.864, 3.404, 5.88], [1.165, 8.214, 6.287], [2.559, 4.74, 5.132], [1.379, 4.453, 7.636], [9.778, 1.895, 12.534], [6.408, 8.223, 13.705], [1.242, 4.994, 6.084], [0.971, 6.608, 6.115], [2.437, 6.633, 9.113], [0.17, 0.744, 11.888], [10.47, 10.131, 9.263], [4.2, 7.093, 15.407], [5.052, 2.552, 15.091], [9.262, 3.897, 6.544], [3.867, 6.323, 8.373], [3.187, 8.872, 9.988], [5.434, 0.229, 7.8], [4.122, 8.143, 5.985], [4.248, 10.4, 14.67], [6.134, 4.733, 8.674], [9.126, 5.378, 7.186], [7.634, 10.082, 6.143], [3.843, 5.244, 7.179], [5.267, 5.476, 16.271], [5.422, 7.906, 21.905], [5.42, 10.629, 21.711], [8.916, 10.442, 19.698], [8.921, 7.905, 21.903], [7.173, 5.419, 23.666], [1.275, 4.448, 15.775], [7.182, 4.031, 19.805], [8.924, 10.629, 21.712], [0.17, 2.978, 23.716], [8.921, 4.126, 23.293], [0.252, 2.588, 18.313], [8.966, 5.12, 19.568], [3.67, 5.42, 23.666], [8.919, 2.655, 21.903], [3.594, 7.838, 18.58], [3.67, 8.228, 23.718], [7.171, 2.978, 23.722], [0.327, 7.798, 18.32], [0.077, 1.288, 20.007], [10.075, 8.925, 16.83], [8.922, 9.375, 23.295], [0.172, 8.228, 23.718], [0.172, 10.67, 23.669], [3.986, 4.998, 13.333], [1.923, 5.142, 19.586], [3.444, 4.353, 15.912], [5.604, 4.005, 17.669], [7.064, 6.554, 19.951], [5.223, 8.899, 17.91], [6.808, 6.855, 16.213], [0.17, 5.42, 23.666], [1.922, 4.125, 23.293], [7.098, 7.613, 18.138], [3.609, 6.528, 20.113], [0.031, 9.237, 19.674], [7.171, 10.668, 23.669], [3.712, 1.239, 20.016], [6.55, 4.674, 14.894], [8.923, 5.379, 21.709], [3.686, 4.03, 19.58], [1.922, 10.628, 21.712], [5.422, 5.38, 21.71], [5.422, 2.655, 21.906], [7.227, 1.203, 20.026], [5.422, 4.126, 23.293], [7.171, 6.791, 22.193], [7.603, 2.418, 15.873], [0.246, 3.995, 19.896], [0.24, 6.53, 20.031], [1.922, 2.654, 21.904], [1.676, 4.0, 17.817], [3.671, 2.979, 23.719], [3.671, 1.539, 22.194], [5.463, 5.043, 19.642], [7.172, 8.227, 23.72], [1.92, 5.379, 21.71], [1.922, 9.375, 23.294], [1.891, 1.311, 18.119], [2.036, 9.037, 18.127], [0.17, 6.79, 22.192], [5.422, 9.376, 23.295], [0.17, 1.54, 22.193], [1.921, 7.906, 21.902], [3.671, 10.669, 23.67], [5.406, 1.158, 17.978], [7.351, 9.226, 19.385], [1.991, 10.486, 19.582], [3.732, 9.254, 19.964], [7.17, 1.54, 22.195], [3.671, 6.791, 22.192], [5.423, 10.438, 19.518], [5.606, 8.767, 11.227], [7.499, 9.341, 16.645], [9.07, 3.746, 18.062], [9.494, 2.56, 14.686], [1.954, 6.531, 18.017], [8.972, 6.72, 18.166], [1.672, 6.166, 14.619], [0.359, 2.604, 16.266], [1.651, 1.13, 11.397], [1.79, 3.26, 14.226], [5.195, 6.432, 18.116], [3.581, 3.408, 14.102], [3.704, 2.589, 17.9], [5.529, 8.947, 15.653], [7.686, 1.571, 11.754], [1.765, 2.879, 9.485], [8.305, 6.027, 14.139], [8.127, 9.753, 12.412], [9.054, 0.721, 17.676], [7.219, 2.506, 18.11], [3.213, 6.548, 13.919]]}, "notes_on_the_results": {"known_limit": "Where our DFT code holds a lanthanide's 4f shell in the core, it uses pslibrary's PAW files with an added f projector. That projector was set by agreement with VASP, so a repeat in VASP isn't wholly independent. "}, "run_times": ["melt and quench of 2 cells with the learned potential PET-MAD, 64 runs (165 atoms): 2,053 to 5,616 s each on 4 vCPUs (AMD EPYC, Intel Xeon).", "r²SCAN relaxation in our DFT code, 128 runs (165 atoms): 130 to 933 s each on 16 vCPUs (AMD EPYC, Intel Xeon).", "HSE06 single point in our DFT code, 4 runs (165 atoms): 661 to 766 s each on 16 vCPUs (AMD EPYC)."]}